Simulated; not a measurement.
{"formula": "Y5Si4", "space_group": "Pnma", "property": "a calculation that gave no result", "of": {"calculation": "the phonons' Boltzmann equation", "settings": {"functional": "r2SCAN", "temperature": 300, "grain": 100}}, "method": {"name": "the phonons' Boltzmann equation, for the crystal as relaxed in r²SCAN", "program": "dft"}, "caution": "The crystal's structure or ground state is in some doubt; see the notes after the results.", "structure": {"cell": {"a": 7.468, "b": 14.657, "c": 7.683}, "sites": [["Y", "4c", 0.1411, 0.25, 0.0099], ["Y", "8d", 0.0333, 0.598, 0.6835], ["Y", "8d", 0.1862, 0.622, 0.1788], ["Si", "4c", 0.0173, 0.25, 0.6012], ["Si", "4c", 0.2561, 0.25, 0.375], ["Si", "8d", 0.1406, 0.0416, 0.9743]], "relaxed_in": "r²SCAN", "starting_structure": "a calculated one from the Materials Project"}, "ground_state": {"method": "r²SCAN", "program": "dft", "energy_above_hull_meV_per_atom": 12, "magnetic_order": "ferromagnetic", "kind_of_order_is_decided_in_this_method": false}, "notes_on_the_results": {"notes": ["The conductivity isn't settled, since in 2 of the first 2 pairs of displaced supercells the electrons settled with other magnetic moments than the crystal's at rest. The supercells have other k-points and another smearing than the ground state, which can change a metal's moments too.", "The remaining notes are on the crystal's structure and ground state.", "The magnetic order is undecided, since the lowest states are too close to rank with confidence. DFT often gives a metal weak moments that the real one lacks, so this one's may not be real."]}, "run_times": {"this_calculation": ["Drawing of randomly displaced supercells: 3 s on 4 vCPUs (AMD EPYC).", "r²SCAN single point, 4 runs (spin-polarised): from 4.5 min (108 atoms, 12 k-points) to 11 min (180 atoms, 2×2×2 k-mesh) on 16 vCPUs (AMD EPYC), summing to 32 min.", "Together these used 8.4 vCPU-hours."]}}